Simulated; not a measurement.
{"formula": "Y2Ga9Sn", "space_group": "P4/mmm", "property": "orbital make-up of the electronic states", "method": {"name": "r²SCAN, with Löwdin's projections of the states", "program": "our DFT code", "known_error": "In our tests on 61 crystals, our DFT code and VASP agreed within 0.05 eV on a centre and 1 point on a share nine times in ten, but another choice of orbitals often changes a share by 10 to 60% of itself, and typically moves a centre by 0.1 eV, or by 0.3 for an early metal's d and 0.7 for a metal's p."}, "notes": ["Our DFT code projects the states on free atoms' orbitals, made orthogonal by Löwdin's method, and our own script averages over energy, so counts and shares are approximate.", "A shell's centre is the mean energy of the middle 80% of its filled states, over all its element's atoms, and its marks are the means around their 10% and 90% points. Its count includes its share of the bonds, so a formally empty shell has one too.", "Energies are from the Fermi level, and states are counted down to −17 eV. A shell may have gaps between its marks, so its centre is a mean and needn't be a level. Weight in a distant band can pull a mark far out, and the centre too.", "Densities of states are of both spins, and are converged to about 5%, except beside narrow peaks and in dips. Those at the Fermi level are averaged over about 0.1 eV, so beside a steep edge they take in its tail.", "The rest of the states lies in shells that aren't named, such as most elements' outer s, or in no orbital, as between the atoms. Most metals' empty p shells aren't projected on, so their neighbours' counts and shares take in part of that weight.", "The d shell of Y is wide enough to take in part of the neighbours' states, so its weight in the filled states and at the Fermi level can be too high.", "These states are calculated without spin–orbit coupling, which would split Sn 5p.", "The remaining notes are on the crystal's structure and ground state.", "r²SCAN puts grey tin, the reference for Sn, about 0.1 eV per atom too far below white tin, the metal (against the real difference in Mehl et al., arXiv:2010.07168). So a metal's formation energy can be about 0.1 eV too high for each Sn atom, as our fit to measured intermetallics also finds, with a wide scatter. That changes its energy above the hull only where elemental Sn is a competing phase."], "values": {"filled_shells": {"Y 4d": {"electrons_per_atom": 2.4, "centre_eV": -2.73, "lower_mark_eV": -6.7, "upper_mark_eV": -0.5}, "Ga 4s": {"electrons_per_atom": 1.2, "centre_eV": -5.7, "lower_mark_eV": -9.3, "upper_mark_eV": -1.6}, "Ga 4p": {"electrons_per_atom": 1.9, "centre_eV": -3.55, "lower_mark_eV": -8.5, "upper_mark_eV": -0.7}, "Sn 5s": {"electrons_per_atom": 1.5, "centre_eV": -6.37, "lower_mark_eV": -10.7, "upper_mark_eV": -1.2}, "Sn 5p": {"electrons_per_atom": 2.1, "centre_eV": -4.31, "lower_mark_eV": -8.8, "upper_mark_eV": -0.9}}, "states_at_the_fermi_level_per_eV_per_atom": 0.44, "mean_states_per_eV_per_atom_in_ranges_from_the_fermi_level": {"−1.5 to 0 eV": 0.42, "−0.3 to 0 eV": 0.42, "0 to 0.3 eV": 0.4, "0 to 1.5 eV": 0.41}, "shares_at_the_fermi_level_percent": {"Ga 4p": 51, "Y 4d": 20, "Ga 4s": 18, "Sn 5p": 6, "Sn 5s": 2, "the rest": 3}, "states_at_the_fermi_level_per_eV_per_atom_of_its_element": {"Y 4d": 0.53, "Ga 4s": 0.11, "Ga 4p": 0.29, "Sn 5s": 0.086, "Sn 5p": 0.32}}, "structure": {"cell": {"a": 4.257, "c": 13.03}, "sites": [["Y", "2g", 0, 0, 0.3387], ["Ga", "1c", 0.5, 0.5, 0], ["Ga", "2e", 0, 0.5, 0.5], ["Ga", "2h", 0.5, 0.5, 0.3413], ["Ga", "4i", 0, 0.5, 0.1697], ["Sn", "1a", 0, 0, 0]], "relaxed_in": "r²SCAN", "starting_structure": "a calculated one from the Alexandria database"}, "ground_state": {"method": "r²SCAN", "program": "our DFT code", "energy_above_hull_meV_per_atom": 150, "magnetic_order": "none"}, "notes_on_the_results": {"notes": ["Within 1.5 eV of the Fermi level the density of states, per eV and atom and averaged over about 0.1 eV, is highest (0.54) at the lower end of that range. Within 1.5 eV of the Fermi level it is lowest (0.33) at the upper end of that range."]}, "run_times": {"this_property": ["Our DFT code, r²SCAN single point with density of states (12 atoms, 192 k-points, 1,280-point k-mesh for the density of states): 33 s on 16 vCPUs (Intel Xeon)."]}}